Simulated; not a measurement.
{"material": "amorphous La₀.₇Lu₀.₃O₁.₀₉N₀.₂₇ on 4H-SiC", "family": "amorphous insulators on GaN and silicon carbide", "design": {"channel": "4H-SiC", "host": "La", "guest": "Lu", "share": 0.3, "nitrogen": 0.2}, "what": "one periodic stack of partly crystallised La₀.₇Lu₀.₃O₁.₀₉N₀.₂₇ and 4H-SiC(0001), with two interfaces", "formula": "La25Lu11C120H24N12O48Si120", "method": "Quenched from the melt with the learned potential PET-MAD, and partly relaxed in r²SCAN with the channel's inner planes held. The barriers use this stack's line-up, HSE06 edges for the channel, and dielectric-dependent PBE0 edges for the vibrating glass. The channel is two mirrored halves, whose backs are capped with hydrogen and face each other across a gap.", "check_against_measurements": {"summary": "Barriers for holes were compared with 18 photoemission values from three groups, mostly of simple oxides on GaN. A change of insulator within one group's values was 0.63 eV off, against 1.03 eV for predicting no change, but among the metal oxides alone it was hardly better than predicting no change. Barriers for electrons failed the same check (1.6 eV off, no better than no change), and oxynitrides, the interface's own dipole and the other properties are unchecked.", "properties": {"barrier for holes": {"bar": "missed, with an error in a change of 0.63 eV, where 0.5 was allowed and predicting no change gives 1.03", "least_change_taken_as_resolved": "0.65 eV"}}, "failed": {"barrier for electrons": "an error in a change of 1.63 eV, against a bar of 0.50 and 1.60 for predicting no change"}}, "known_limit": "Against 12 measured cases on GaN and SiC, ten of this method's conduction edges were within about 0.8 eV, as often high as low. MgO's was about 3 eV too low, and that of an oxide of Al and Ti 1.5 eV too high. So a change in the barrier for electrons between insulators was no better than predicting none.", "caveats": ["By our own rule, a cell is partly crystallised if its cations' strongest Bragg peak is over half a perfect crystal's. Glassy ones have 0.15 to 0.4 of it, and some lie between.", "The hybrid's gaps of these glasses can miss those of real films by about 2 eV either way. Silica's is 9.9 eV against a measured 8.9 (Afanas'ev and Stesmans, 2000), and MgO's barriers on GaN are 2.3 eV for holes and 0.1 for electrons, against a measured 1.2 and 2.8 (Supardan and colleagues, 2019)."], "caution": "Some of these results are doubtful; see the notes after them.", "quench_ps": 13.8, "partly_crystallised": true, "strongest_bragg_peak_of_the_cations": 0.513, "barriers_ev": {"electrons": -0.645, "holes": 1.007}, "r2scan_gap_at_one_k_point_ev": 1.217, "largest_force_left_ev_angstrom": 0.499, "structure_from_learned_potential": {"lattice_angstrom": [[9.228, 5.328, 0.0], [-9.228, 5.328, 0.0], [0.0, 0.0, 46.048]], "sites_fractional": [["Si", 0.9972, 0.4977, 0.5896], ["Si", 0.1627, 0.8292, 0.5968], ["Si", 0.0012, 0.0006, 0.5963], ["Si", 0.1688, 0.342, 0.5954], ["Si", 0.3376, 0.6693, 0.5959], ["Si", 0.3349, 0.1708, 0.5994], ["Si", 0.5014, 0.5072, 0.5951], ["Si", 0.6712, 0.8355, 0.5954], ["Si", 0.4996, 0.9971, 0.5979], ["Si", 0.6672, 0.3326, 0.5962], ["Si", 0.8323, 0.6647, 0.5956], ["Si", 0.8386, 0.1681, 0.595], ["C", 0.1675, 0.6668, 0.5815], ["C", 0.3316, 0.0003, 0.5839], ["C", 0.1696, 0.1717, 0.5831], ["C", 0.3349, 0.5034, 0.5809], ["C", 0.5027, 0.8349, 0.5817], ["C", 0.5011, 0.3356, 0.583], ["C", 0.6691, 0.6686, 0.581], ["C", 0.8358, 0.0016, 0.5812], ["C", 0.6676, 0.1664, 0.5826], ["C", 0.8302, 0.4982, 0.5808], ["C", 0.9998, 0.8317, 0.5818], ["C", 0.001, 0.3332, 0.5798], ["Si", 0.167, 0.6671, 0.5403], ["Si", 0.3327, 0.0003, 0.542], ["Si", 0.1678, 0.1677, 0.5416], ["Si", 0.3338, 0.5006, 0.5405], ["Si", 0.5006, 0.8338, 0.541], ["Si", 0.4996, 0.333, 0.5414], ["Si", 0.6671, 0.6672, 0.5405], ["Si", 0.8336, 0.0001, 0.5407], ["Si", 0.6661, 0.166, 0.5413], ["Si", 0.8323, 0.4995, 0.5399], ["Si", 0.0001, 0.8333, 0.541], ["Si", 0.0002, 0.3329, 0.5395], ["C", 0.1667, 0.5, 0.5269], ["C", 0.3333, 0.8333, 0.5269], ["C", 0.1667, 1.0, 0.5269], ["C", 0.3333, 0.3333, 0.5269], ["C", 0.5, 0.6667, 0.5269], ["C", 0.5, 0.1667, 0.5269], ["C", 0.6667, 0.5, 0.5269], ["C", 0.8333, 0.8333, 0.5269], ["C", 0.6667, 1.0, 0.5269], ["C", 0.8333, 0.3333, 0.5269], ["C", 0.0, 0.6667, 0.5269], ["C", 0.0, 0.1667, 0.5269], ["Si", 0.1667, 0.5, 0.4858], ["Si", 0.3333, 0.8333, 0.4858], ["Si", 0.1667, 1.0, 0.4858], ["Si", 0.3333, 0.3333, 0.4858], ["Si", 0.5, 0.6667, 0.4858], ["Si", 0.5, 0.1667, 0.4858], ["Si", 0.6667, 0.5, 0.4858], ["Si", 0.8333, 0.8333, 0.4858], ["Si", 0.6667, 1.0, 0.4858], ["Si", 0.8333, 0.3333, 0.4858], ["Si", 0.0, 0.6667, 0.4858], ["Si", 0.0, 0.1667, 0.4858], ["C", 0.1667, 0.6667, 0.4721], ["C", 0.3333, 0.0, 0.4721], ["C", 0.1667, 0.1667, 0.4721], ["C", 0.3333, 0.5, 0.4721], ["C", 0.5, 0.8333, 0.4721], ["C", 0.5, 0.3333, 0.4721], ["C", 0.6667, 0.6667, 0.4721], ["C", 0.8333, 0.0, 0.4721], ["C", 0.6667, 0.1667, 0.4721], ["C", 0.8333, 0.5, 0.4721], ["C", 0.0, 0.8333, 0.4721], ["C", 0.0, 0.3333, 0.4721], ["Si", 0.1667, 0.6667, 0.4311], ["Si", 0.3333, 0.0, 0.4311], ["Si", 0.1667, 0.1667, 0.4311], ["Si", 0.3333, 0.5, 0.4311], ["Si", 0.5, 0.8333, 0.4311], ["Si", 0.5, 0.3333, 0.4311], ["Si", 0.6667, 0.6667, 0.4311], ["Si", 0.8333, 0.0, 0.4311], ["Si", 0.6667, 0.1667, 0.4311], ["Si", 0.8333, 0.5, 0.4311], ["Si", 0.0, 0.8333, 0.4311], ["Si", 0.0, 0.3333, 0.4311], ["C", 1.0, 0.5, 0.4175], ["C", 0.1667, 0.8333, 0.4175], ["C", 0.0, 0.0, 0.4175], ["C", 0.1667, 0.3333, 0.4175], ["C", 0.3333, 0.6667, 0.4175], ["C", 0.3333, 0.1667, 0.4175], ["C", 0.5, 0.5, 0.4175], ["C", 0.6667, 0.8333, 0.4175], ["C", 0.5, 1.0, 0.4175], ["C", 0.6667, 0.3333, 0.4175], ["C", 0.8333, 0.6667, 0.4175], ["C", 0.8333, 0.1667, 0.4175], ["Si", 1.0, 0.5, 0.3764], ["Si", 0.1667, 0.8333, 0.3764], ["Si", 0.0, 0.0, 0.3764], ["Si", 0.1667, 0.3333, 0.3764], ["Si", 0.3333, 0.6667, 0.3764], ["Si", 0.3333, 0.1667, 0.3764], ["Si", 0.5, 0.5, 0.3764], ["Si", 0.6667, 0.8333, 0.3764], ["Si", 0.5, 1.0, 0.3764], ["Si", 0.6667, 0.3333, 0.3764], ["Si", 0.8333, 0.6667, 0.3764], ["Si", 0.8333, 0.1667, 0.3764], ["C", 0.1667, 0.6667, 0.3627], ["C", 0.3333, 0.0, 0.3627], ["C", 0.1667, 0.1667, 0.3627], ["C", 0.3333, 0.5, 0.3627], ["C", 0.5, 0.8333, 0.3627], ["C", 0.5, 0.3333, 0.3627], ["C", 0.6667, 0.6667, 0.3627], ["C", 0.8333, 0.0, 0.3627], ["C", 0.6667, 0.1667, 0.3627], ["C", 0.8333, 0.5, 0.3627], ["C", 0.0, 0.8333, 0.3627], ["C", 0.0, 0.3333, 0.3627], ["H", 0.1667, 0.6667, 0.3395], ["H", 0.3333, 0.0, 0.3395], ["H", 0.1667, 0.1667, 0.3395], ["H", 0.3333, 0.5, 0.3395], ["H", 0.5, 0.8333, 0.3395], ["H", 0.5, 0.3333, 0.3395], ["H", 0.6667, 0.6667, 0.3395], ["H", 0.8333, 0.0, 0.3395], ["H", 0.6667, 0.1667, 0.3395], ["H", 0.8333, 0.5, 0.3395], ["H", 0.0, 0.8333, 0.3395], ["H", 0.0, 0.3333, 0.3395], ["Si", 0.9978, 0.4967, 0.9998], ["Si", 0.1659, 0.831, 0.9998], ["Si", 0.9999, 0.9964, 0.9996], ["Si", 0.1658, 0.3321, 0.9991], ["Si", 0.3345, 0.6705, 0.9995], ["Si", 0.3353, 0.1756, 0.9992], ["Si", 0.5, 0.5086, 0.0014], ["Si", 0.6693, 0.8359, 0.0005], ["Si", 0.501, 0.0075, 0.9964], ["Si", 0.6622, 0.3411, 0.9989], ["Si", 0.8349, 0.6667, 0.0005], ["Si", 0.8359, 0.1651, 0.9992], ["C", 0.1655, 0.6649, 0.0133], ["C", 0.3329, 0.0038, 0.0119], ["C", 0.1657, 0.1664, 0.013], ["C", 0.3301, 0.5015, 0.0135], ["C", 0.5015, 0.8383, 0.0125], ["C", 0.4988, 0.3388, 0.014], ["C", 0.6698, 0.6702, 0.0142], ["C", 0.8352, 0.0006, 0.0138], ["C", 0.6687, 0.1724, 0.0114], ["C", 0.8328, 0.4997, 0.0134], ["C", 0.0008, 0.8322, 0.0139], ["C", 0.0001, 0.3323, 0.0132], ["Si", 0.1665, 0.6662, 0.0545], ["Si", 0.3335, 0.0008, 0.0538], ["Si", 0.1665, 0.1665, 0.0544], ["Si", 0.3323, 0.5001, 0.0546], ["Si", 0.5002, 0.8347, 0.054], ["Si", 0.4998, 0.3339, 0.0548], ["Si", 0.6674, 0.6675, 0.055], ["Si", 0.8337, 0.0002, 0.0547], ["Si", 0.6669, 0.1676, 0.0536], ["Si", 0.8331, 0.4995, 0.0546], ["Si", 0.0003, 0.8333, 0.0548], ["Si", 0.0, 0.3331, 0.0545], ["C", 0.1667, 0.5, 0.0682], ["C", 0.3333, 0.8333, 0.0682], ["C", 0.1667, 1.0, 0.0682], ["C", 0.3333, 0.3333, 0.0682], ["C", 0.5, 0.6667, 0.0682], ["C", 0.5, 0.1667, 0.0682], ["C", 0.6667, 0.5, 0.0682], ["C", 0.8333, 0.8333, 0.0682], ["C", 0.6667, 1.0, 0.0682], ["C", 0.8333, 0.3333, 0.0682], ["C", 0.0, 0.6667, 0.0682], ["C", 0.0, 0.1667, 0.0682], ["Si", 0.1667, 0.5, 0.1094], ["Si", 0.3333, 0.8333, 0.1094], ["Si", 0.1667, 1.0, 0.1094], ["Si", 0.3333, 0.3333, 0.1094], ["Si", 0.5, 0.6667, 0.1094], ["Si", 0.5, 0.1667, 0.1094], ["Si", 0.6667, 0.5, 0.1094], ["Si", 0.8333, 0.8333, 0.1094], ["Si", 0.6667, 1.0, 0.1094], ["Si", 0.8333, 0.3333, 0.1094], ["Si", 0.0, 0.6667, 0.1094], ["Si", 0.0, 0.1667, 0.1094], ["C", 0.1667, 0.6667, 0.1231], ["C", 0.3333, 0.0, 0.1231], ["C", 0.1667, 0.1667, 0.1231], ["C", 0.3333, 0.5, 0.1231], ["C", 0.5, 0.8333, 0.1231], ["C", 0.5, 0.3333, 0.1231], ["C", 0.6667, 0.6667, 0.1231], ["C", 0.8333, 0.0, 0.1231], ["C", 0.6667, 0.1667, 0.1231], ["C", 0.8333, 0.5, 0.1231], ["C", 0.0, 0.8333, 0.1231], ["C", 0.0, 0.3333, 0.1231], ["Si", 0.1667, 0.6667, 0.164], ["Si", 0.3333, 0.0, 0.164], ["Si", 0.1667, 0.1667, 0.164], ["Si", 0.3333, 0.5, 0.164], ["Si", 0.5, 0.8333, 0.164], ["Si", 0.5, 0.3333, 0.164], ["Si", 0.6667, 0.6667, 0.164], ["Si", 0.8333, 0.0, 0.164], ["Si", 0.6667, 0.1667, 0.164], ["Si", 0.8333, 0.5, 0.164], ["Si", 0.0, 0.8333, 0.164], ["Si", 0.0, 0.3333, 0.164], ["C", 1.0, 0.5, 0.1776], ["C", 0.1667, 0.8333, 0.1776], ["C", 0.0, 0.0, 0.1776], ["C", 0.1667, 0.3333, 0.1776], ["C", 0.3333, 0.6667, 0.1776], ["C", 0.3333, 0.1667, 0.1776], ["C", 0.5, 0.5, 0.1776], ["C", 0.6667, 0.8333, 0.1776], ["C", 0.5, 1.0, 0.1776], ["C", 0.6667, 0.3333, 0.1776], ["C", 0.8333, 0.6667, 0.1776], ["C", 0.8333, 0.1667, 0.1776], ["Si", 1.0, 0.5, 0.2187], ["Si", 0.1667, 0.8333, 0.2187], ["Si", 0.0, 0.0, 0.2187], ["Si", 0.1667, 0.3333, 0.2187], ["Si", 0.3333, 0.6667, 0.2187], ["Si", 0.3333, 0.1667, 0.2187], ["Si", 0.5, 0.5, 0.2187], ["Si", 0.6667, 0.8333, 0.2187], ["Si", 0.5, 1.0, 0.2187], ["Si", 0.6667, 0.3333, 0.2187], ["Si", 0.8333, 0.6667, 0.2187], ["Si", 0.8333, 0.1667, 0.2187], ["C", 0.1667, 0.6667, 0.2324], ["C", 0.3333, 0.0, 0.2324], ["C", 0.1667, 0.1667, 0.2324], ["C", 0.3333, 0.5, 0.2324], ["C", 0.5, 0.8333, 0.2324], ["C", 0.5, 0.3333, 0.2324], ["C", 0.6667, 0.6667, 0.2324], ["C", 0.8333, 0.0, 0.2324], ["C", 0.6667, 0.1667, 0.2324], ["C", 0.8333, 0.5, 0.2324], ["C", 0.0, 0.8333, 0.2324], ["C", 0.0, 0.3333, 0.2324], ["H", 0.1667, 0.6667, 0.2556], ["H", 0.3333, 0.0, 0.2556], ["H", 0.1667, 0.1667, 0.2556], ["H", 0.3333, 0.5, 0.2556], ["H", 0.5, 0.8333, 0.2556], ["H", 0.5, 0.3333, 0.2556], ["H", 0.6667, 0.6667, 0.2556], ["H", 0.8333, 0.0, 0.2556], ["H", 0.6667, 0.1667, 0.2556], ["H", 0.8333, 0.5, 0.2556], ["H", 0.0, 0.8333, 0.2556], ["H", 0.0, 0.3333, 0.2556], ["O", 0.8256, 0.646, 0.6304], ["O", 0.0801, 0.9497, 0.7968], ["Lu", 0.005, 0.9371, 0.8775], ["La", 0.1236, 0.5637, 0.6523], ["O", 0.4616, 0.651, 0.8187], ["O", 0.1368, 0.461, 0.8465], ["La", 0.3212, 0.9814, 0.7928], ["O", 0.5137, 0.1346, 0.8294], ["Lu", 0.013, 0.5644, 0.8669], ["O", 0.6778, 0.8361, 0.9647], ["O", 0.1756, 0.1302, 0.9018], ["O", 0.9629, 0.7424, 0.8538], ["O", 0.6737, 0.3383, 0.6323], ["O", 0.5206, 0.9821, 0.7646], ["Lu", 0.9911, 0.6511, 0.9352], ["La", 0.18, 0.4995, 0.9302], ["La", 0.5206, 0.8559, 0.9337], ["O", 0.9737, 0.3806, 0.7725], ["Lu", 0.3638, 0.8043, 0.7324], ["O", 0.6808, 0.834, 0.6306], ["N", 0.9973, 0.2866, 0.9001], ["La", 0.9771, 0.5257, 0.733], ["La", 0.9362, 0.7085, 0.8065], ["O", 0.8743, 0.9801, 0.7601], ["O", 0.2628, 0.3762, 0.7818], ["O", 0.7588, 0.9557, 0.6874], ["O", 0.7764, 0.2883, 0.7086], ["O", 0.8622, 0.187, 0.6299], ["La", 0.8348, 0.1083, 0.7247], ["La", 0.2839, 0.4229, 0.7287], ["O", 0.8614, 0.4788, 0.9025], ["N", 0.5025, 0.0207, 0.9593], ["La", 0.5177, 0.2107, 0.7277], ["N", 0.5006, 0.9918, 0.6347], ["La", 0.0294, 0.1385, 0.7975], ["O", 0.3044, 0.1118, 0.7535], ["O", 0.9908, 0.4868, 0.9638], ["La", 0.667, 0.6006, 0.7364], ["O", 0.1596, 0.3235, 0.9632], ["La", 0.4946, 0.4561, 0.8008], ["N", 0.4821, 0.4088, 0.7031], ["La", 0.6334, 0.8524, 0.7886], ["La", 0.5131, 0.799, 0.6649], ["N", 0.3434, 0.1833, 0.6375], ["O", 0.0071, 0.8319, 0.9156], ["La", 0.2152, 0.5654, 0.8027], ["O", 0.6485, 0.3611, 0.9631], ["Lu", 0.1711, 0.3054, 0.8729], ["La", 0.7417, 0.271, 0.796], ["O", 0.2026, 0.5854, 0.7047], ["O", 0.4693, 0.4154, 0.8504], ["La", 0.2772, 0.0118, 0.933], ["La", 0.6154, 0.3235, 0.8663], ["O", 0.0251, 0.1135, 0.8485], ["N", 0.0009, 0.9952, 0.6325], ["O", 0.1875, 0.7041, 0.9002], ["O", 0.8279, 0.4376, 0.8348], ["O", 0.1518, 0.803, 0.6326], ["O", 0.7143, 0.682, 0.7887], ["La", 0.1314, 0.1829, 0.662], ["O", 0.8913, 0.6886, 0.7173], ["O", 0.3369, 0.6757, 0.9637], ["Lu", 0.3064, 0.9776, 0.6598], ["O", 0.7868, 0.0741, 0.8143], ["N", 0.8359, 0.9573, 0.9016], ["O", 0.5296, 0.8235, 0.8775], ["N", 0.6532, 0.3987, 0.7642], ["O", 0.8405, 0.6627, 0.9648], ["O", 0.4736, 0.6782, 0.7455], ["Lu", 0.7956, 0.7842, 0.9333], ["O", 0.6393, 0.5928, 0.9071], ["Lu", 0.512, 0.6127, 0.873], ["O", 0.0727, 0.2329, 0.7116], ["La", 0.7981, 0.0908, 0.8685], ["O", 0.1593, 0.8161, 0.9642], ["La", 0.3824, 0.9028, 0.8651], ["O", 0.5008, 0.5336, 0.9665], ["O", 0.3441, 0.2024, 0.9632], ["O", 0.3479, 0.4664, 0.9025], ["La", 0.6965, 0.1645, 0.6611], ["La", 0.0822, 0.9261, 0.7359], ["O", 0.5015, 0.5227, 0.6303], ["Lu", 0.0037, 0.136, 0.9332], ["N", 0.1637, 0.7564, 0.757], ["La", 0.742, 0.2558, 0.9341], ["O", 0.2173, 0.7688, 0.8262], ["O", 0.1599, 0.3663, 0.6303], ["N", 0.439, 0.9635, 0.6965], ["N", 0.5357, 0.1168, 0.8963], ["La", 0.8729, 0.8188, 0.6636], ["O", 0.8479, 0.1582, 0.9635], ["Lu", 0.522, 0.3824, 0.656], ["Lu", 0.486, 0.4083, 0.9346], ["O", 0.9954, 0.9825, 0.9642], ["O", 0.1298, 0.9759, 0.6873], ["N", 0.3298, 0.6674, 0.6326]]}, "structure_after_r2scan": {"lattice_angstrom": [[9.228, 5.328, 0.0], [-9.228, 5.328, 0.0], [0.0, 0.0, 46.048]], "sites_fractional": [["Si", 0.9992, 0.4989, 0.585], ["Si", 0.1599, 0.8279, 0.5971], ["Si", 0.0011, 0.001, 0.5972], ["Si", 0.1703, 0.3392, 0.5953], ["Si", 0.3374, 0.6677, 0.5959], ["Si", 0.3379, 0.1692, 0.5996], ["Si", 0.5006, 0.5071, 0.5951], ["Si", 0.6735, 0.8352, 0.5951], ["Si", 0.5018, 0.9954, 0.5975], ["Si", 0.6682, 0.3309, 0.5955], ["Si", 0.8297, 0.6624, 0.5952], ["Si", 0.8376, 0.1676, 0.5951], ["C", 0.1677, 0.667, 0.5816], ["C", 0.3317, 0.9977, 0.5843], ["C", 0.1707, 0.1699, 0.5835], ["C", 0.3341, 0.5019, 0.5809], ["C", 0.5032, 0.8325, 0.5818], ["C", 0.5024, 0.3358, 0.5832], ["C", 0.6683, 0.6673, 0.5808], ["C", 0.837, 0.0027, 0.5814], ["C", 0.6677, 0.1654, 0.5822], ["C", 0.8315, 0.4976, 0.5807], ["C", 0.998, 0.831, 0.5824], ["C", 0.002, 0.3332, 0.5803], ["Si", 0.1678, 0.6676, 0.5396], ["Si", 0.3325, 0.0001, 0.5421], ["Si", 0.1683, 0.1673, 0.5417], ["Si", 0.3342, 0.5004, 0.5405], ["Si", 0.501, 0.8331, 0.541], ["Si", 0.4995, 0.3329, 0.5415], ["Si", 0.667, 0.6673, 0.5405], ["Si", 0.8336, 0.0001, 0.5408], ["Si", 0.6658, 0.1653, 0.5411], ["Si", 0.8319, 0.4994, 0.5392], ["Si", 0.9997, 0.8338, 0.5412], ["Si", 0.0002, 0.3322, 0.5391], ["C", 0.1667, 0.5, 0.5269], ["C", 0.3333, 0.8333, 0.5269], ["C", 0.1667, 1.0, 0.5269], ["C", 0.3333, 0.3333, 0.5269], ["C", 0.5, 0.6667, 0.5269], ["C", 0.5, 0.1667, 0.5269], ["C", 0.6667, 0.5, 0.5269], ["C", 0.8333, 0.8333, 0.5269], ["C", 0.6667, 1.0, 0.5269], ["C", 0.8333, 0.3333, 0.5269], ["C", 0.0, 0.6667, 0.5269], ["C", 0.0, 0.1667, 0.5269], ["Si", 0.1667, 0.5, 0.4858], ["Si", 0.3333, 0.8333, 0.4858], ["Si", 0.1667, 1.0, 0.4858], ["Si", 0.3333, 0.3333, 0.4858], ["Si", 0.5, 0.6667, 0.4858], ["Si", 0.5, 0.1667, 0.4858], ["Si", 0.6667, 0.5, 0.4858], ["Si", 0.8333, 0.8333, 0.4858], ["Si", 0.6667, 1.0, 0.4858], ["Si", 0.8333, 0.3333, 0.4858], ["Si", 0.0, 0.6667, 0.4858], ["Si", 0.0, 0.1667, 0.4858], ["C", 0.1667, 0.6667, 0.4721], ["C", 0.3333, 0.0, 0.4721], ["C", 0.1667, 0.1667, 0.4721], ["C", 0.3333, 0.5, 0.4721], ["C", 0.5, 0.8333, 0.4721], ["C", 0.5, 0.3333, 0.4721], ["C", 0.6667, 0.6667, 0.4721], ["C", 0.8333, 0.0, 0.4721], ["C", 0.6667, 0.1667, 0.4721], ["C", 0.8333, 0.5, 0.4721], ["C", 0.0, 0.8333, 0.4721], ["C", 0.0, 0.3333, 0.4721], ["Si", 0.1667, 0.6667, 0.4311], ["Si", 0.3333, 0.0, 0.4311], ["Si", 0.1667, 0.1667, 0.4311], ["Si", 0.3333, 0.5, 0.4311], ["Si", 0.5, 0.8333, 0.4311], ["Si", 0.5, 0.3333, 0.4311], ["Si", 0.6667, 0.6667, 0.4311], ["Si", 0.8333, 0.0, 0.4311], ["Si", 0.6667, 0.1667, 0.4311], ["Si", 0.8333, 0.5, 0.4311], ["Si", 0.0, 0.8333, 0.4311], ["Si", 0.0, 0.3333, 0.4311], ["C", 1.0, 0.5, 0.4175], ["C", 0.1667, 0.8333, 0.4175], ["C", 0.0, 0.0, 0.4175], ["C", 0.1667, 0.3333, 0.4175], ["C", 0.3333, 0.6667, 0.4175], ["C", 0.3333, 0.1667, 0.4175], ["C", 0.5, 0.5, 0.4175], ["C", 0.6667, 0.8333, 0.4175], ["C", 0.5, 1.0, 0.4175], ["C", 0.6667, 0.3333, 0.4175], ["C", 0.8333, 0.6667, 0.4175], ["C", 0.8333, 0.1667, 0.4175], ["Si", 1.0, 0.5, 0.3764], ["Si", 0.1667, 0.8333, 0.3764], ["Si", 0.0, 0.0, 0.3764], ["Si", 0.1667, 0.3333, 0.3764], ["Si", 0.3333, 0.6667, 0.3764], ["Si", 0.3333, 0.1667, 0.3764], ["Si", 0.5, 0.5, 0.3764], ["Si", 0.6667, 0.8333, 0.3764], ["Si", 0.5, 1.0, 0.3764], ["Si", 0.6667, 0.3333, 0.3764], ["Si", 0.8333, 0.6667, 0.3764], ["Si", 0.8333, 0.1667, 0.3764], ["C", 0.1667, 0.6667, 0.3627], ["C", 0.3333, 0.0, 0.3627], ["C", 0.1667, 0.1667, 0.3627], ["C", 0.3333, 0.5, 0.3627], ["C", 0.5, 0.8333, 0.3627], ["C", 0.5, 0.3333, 0.3627], ["C", 0.6667, 0.6667, 0.3627], ["C", 0.8333, 0.0, 0.3627], ["C", 0.6667, 0.1667, 0.3627], ["C", 0.8333, 0.5, 0.3627], ["C", 0.0, 0.8333, 0.3627], ["C", 0.0, 0.3333, 0.3627], ["H", 0.1667, 0.6667, 0.3395], ["H", 0.3333, 0.0, 0.3395], ["H", 0.1667, 0.1667, 0.3395], ["H", 0.3333, 0.5, 0.3395], ["H", 0.5, 0.8333, 0.3395], ["H", 0.5, 0.3333, 0.3395], ["H", 0.6667, 0.6667, 0.3395], ["H", 0.8333, 0.0, 0.3395], ["H", 0.6667, 0.1667, 0.3395], ["H", 0.8333, 0.5, 0.3395], ["H", 0.0, 0.8333, 0.3395], ["H", 0.0, 0.3333, 0.3395], ["Si", 0.9994, 0.4972, 0.9998], ["Si", 0.162, 0.8283, 0.9998], ["Si", 0.9998, 0.998, 0.9993], ["Si", 0.1629, 0.3312, 0.9997], ["Si", 0.3359, 0.6737, 0.0003], ["Si", 0.3351, 0.1768, 0.9993], ["Si", 0.4971, 0.5074, 0.0013], ["Si", 0.6684, 0.8354, 0.0007], ["Si", 0.4989, 0.0073, 0.9969], ["Si", 0.6637, 0.3411, 0.9996], ["Si", 0.832, 0.6661, 0.0005], ["Si", 0.8348, 0.1646, 0.9994], ["C", 0.1657, 0.6656, 0.0137], ["C", 0.3303, 0.0029, 0.0117], ["C", 0.1654, 0.167, 0.0132], ["C", 0.3285, 0.5017, 0.0136], ["C", 0.5024, 0.8397, 0.0131], ["C", 0.4992, 0.3393, 0.014], ["C", 0.667, 0.6688, 0.0142], ["C", 0.8348, 0.0005, 0.0137], ["C", 0.668, 0.172, 0.0116], ["C", 0.8339, 0.5009, 0.0134], ["C", 0.9985, 0.8326, 0.0136], ["C", 0.9983, 0.3318, 0.0136], ["Si", 0.1663, 0.6661, 0.0546], ["Si", 0.3326, 0.0004, 0.0537], ["Si", 0.1663, 0.1663, 0.0544], ["Si", 0.3319, 0.5, 0.0546], ["Si", 0.5005, 0.835, 0.0542], ["Si", 0.4998, 0.3342, 0.0548], ["Si", 0.6669, 0.6671, 0.0549], ["Si", 0.8338, 0.0001, 0.0546], ["Si", 0.667, 0.1675, 0.0537], ["Si", 0.8335, 0.4999, 0.0545], ["Si", 0.9997, 0.8333, 0.0546], ["Si", 0.9996, 0.3329, 0.0545], ["C", 0.1667, 0.5, 0.0682], ["C", 0.3333, 0.8333, 0.0682], ["C", 0.1667, 1.0, 0.0682], ["C", 0.3333, 0.3333, 0.0682], ["C", 0.5, 0.6667, 0.0682], ["C", 0.5, 0.1667, 0.0682], ["C", 0.6667, 0.5, 0.0682], ["C", 0.8333, 0.8333, 0.0682], ["C", 0.6667, 1.0, 0.0682], ["C", 0.8333, 0.3333, 0.0682], ["C", 0.0, 0.6667, 0.0682], ["C", 0.0, 0.1667, 0.0682], ["Si", 0.1667, 0.5, 0.1094], ["Si", 0.3333, 0.8333, 0.1094], ["Si", 0.1667, 1.0, 0.1094], ["Si", 0.3333, 0.3333, 0.1094], ["Si", 0.5, 0.6667, 0.1094], ["Si", 0.5, 0.1667, 0.1094], ["Si", 0.6667, 0.5, 0.1094], ["Si", 0.8333, 0.8333, 0.1094], ["Si", 0.6667, 1.0, 0.1094], ["Si", 0.8333, 0.3333, 0.1094], ["Si", 0.0, 0.6667, 0.1094], ["Si", 0.0, 0.1667, 0.1094], ["C", 0.1667, 0.6667, 0.1231], ["C", 0.3333, 0.0, 0.1231], ["C", 0.1667, 0.1667, 0.1231], ["C", 0.3333, 0.5, 0.1231], ["C", 0.5, 0.8333, 0.1231], ["C", 0.5, 0.3333, 0.1231], ["C", 0.6667, 0.6667, 0.1231], ["C", 0.8333, 0.0, 0.1231], ["C", 0.6667, 0.1667, 0.1231], ["C", 0.8333, 0.5, 0.1231], ["C", 0.0, 0.8333, 0.1231], ["C", 0.0, 0.3333, 0.1231], ["Si", 0.1667, 0.6667, 0.164], ["Si", 0.3333, 0.0, 0.164], ["Si", 0.1667, 0.1667, 0.164], ["Si", 0.3333, 0.5, 0.164], ["Si", 0.5, 0.8333, 0.164], ["Si", 0.5, 0.3333, 0.164], ["Si", 0.6667, 0.6667, 0.164], ["Si", 0.8333, 0.0, 0.164], ["Si", 0.6667, 0.1667, 0.164], ["Si", 0.8333, 0.5, 0.164], ["Si", 0.0, 0.8333, 0.164], ["Si", 0.0, 0.3333, 0.164], ["C", 1.0, 0.5, 0.1776], ["C", 0.1667, 0.8333, 0.1776], ["C", 0.0, 0.0, 0.1776], ["C", 0.1667, 0.3333, 0.1776], ["C", 0.3333, 0.6667, 0.1776], ["C", 0.3333, 0.1667, 0.1776], ["C", 0.5, 0.5, 0.1776], ["C", 0.6667, 0.8333, 0.1776], ["C", 0.5, 1.0, 0.1776], ["C", 0.6667, 0.3333, 0.1776], ["C", 0.8333, 0.6667, 0.1776], ["C", 0.8333, 0.1667, 0.1776], ["Si", 1.0, 0.5, 0.2187], ["Si", 0.1667, 0.8333, 0.2187], ["Si", 0.0, 0.0, 0.2187], ["Si", 0.1667, 0.3333, 0.2187], ["Si", 0.3333, 0.6667, 0.2187], ["Si", 0.3333, 0.1667, 0.2187], ["Si", 0.5, 0.5, 0.2187], ["Si", 0.6667, 0.8333, 0.2187], ["Si", 0.5, 1.0, 0.2187], ["Si", 0.6667, 0.3333, 0.2187], ["Si", 0.8333, 0.6667, 0.2187], ["Si", 0.8333, 0.1667, 0.2187], ["C", 0.1667, 0.6667, 0.2324], ["C", 0.3333, 0.0, 0.2324], ["C", 0.1667, 0.1667, 0.2324], ["C", 0.3333, 0.5, 0.2324], ["C", 0.5, 0.8333, 0.2324], ["C", 0.5, 0.3333, 0.2324], ["C", 0.6667, 0.6667, 0.2324], ["C", 0.8333, 0.0, 0.2324], ["C", 0.6667, 0.1667, 0.2324], ["C", 0.8333, 0.5, 0.2324], ["C", 0.0, 0.8333, 0.2324], ["C", 0.0, 0.3333, 0.2324], ["H", 0.1667, 0.6667, 0.2556], ["H", 0.3333, 0.0, 0.2556], ["H", 0.1667, 0.1667, 0.2556], ["H", 0.3333, 0.5, 0.2556], ["H", 0.5, 0.8333, 0.2556], ["H", 0.5, 0.3333, 0.2556], ["H", 0.6667, 0.6667, 0.2556], ["H", 0.8333, 0.0, 0.2556], ["H", 0.6667, 0.1667, 0.2556], ["H", 0.8333, 0.5, 0.2556], ["H", 0.0, 0.8333, 0.2556], ["H", 0.0, 0.3333, 0.2556], ["O", 0.8141, 0.6313, 0.63], ["O", 0.0957, 0.9431, 0.7946], ["Lu", 0.0069, 0.9356, 0.8778], ["La", 0.1243, 0.5409, 0.6536], ["O", 0.4995, 0.6442, 0.8236], ["O", 0.1722, 0.4752, 0.8486], ["La", 0.3474, 0.9881, 0.7901], ["O", 0.5262, 0.1744, 0.8217], ["Lu", 0.9913, 0.4813, 0.8733], ["O", 0.6779, 0.8355, 0.9649], ["O", 0.1683, 0.1216, 0.9016], ["O", 0.0321, 0.7727, 0.853], ["O", 0.6796, 0.3371, 0.6315], ["O", 0.54, 0.9775, 0.7629], ["Lu", 0.9733, 0.6306, 0.9346], ["La", 0.2171, 0.5111, 0.9324], ["La", 0.5328, 0.8721, 0.9328], ["O", 0.0029, 0.4198, 0.7779], ["Lu", 0.3823, 0.7987, 0.7317], ["O", 0.6894, 0.8348, 0.6302], ["N", 0.9976, 0.2997, 0.8969], ["La", 0.0001, 0.5235, 0.7329], ["La", 0.9657, 0.7057, 0.8071], ["O", 0.8731, 0.9715, 0.7616], ["O", 0.2741, 0.363, 0.7834], ["O", 0.7511, 0.8806, 0.6932], ["O", 0.7943, 0.2738, 0.7101], ["O", 0.8627, 0.1932, 0.6301], ["La", 0.8276, 0.0734, 0.7222], ["La", 0.2978, 0.3998, 0.7296], ["O", 0.8164, 0.4487, 0.9044], ["N", 0.4982, 0.0232, 0.9599], ["La", 0.5354, 0.2081, 0.7261], ["N", 0.5072, 0.9876, 0.6342], ["La", 0.0394, 0.127, 0.7964], ["O", 0.3178, 0.1184, 0.7502], ["O", 0.9989, 0.4881, 0.9638], ["La", 0.6857, 0.6012, 0.7362], ["O", 0.1521, 0.3203, 0.9638], ["La", 0.5093, 0.4378, 0.8018], ["N", 0.4986, 0.4054, 0.7023], ["La", 0.6439, 0.8388, 0.7896], ["La", 0.5206, 0.7856, 0.6631], ["N", 0.3539, 0.1809, 0.6377], ["O", 0.0043, 0.8243, 0.9155], ["La", 0.242, 0.5625, 0.8026], ["O", 0.6531, 0.3603, 0.9637], ["Lu", 0.1931, 0.2999, 0.8715], ["La", 0.7554, 0.27, 0.7949], ["O", 0.2211, 0.5738, 0.7031], ["O", 0.4282, 0.3796, 0.8519], ["La", 0.2661, 0.0081, 0.9357], ["La", 0.5904, 0.2927, 0.8654], ["O", 0.033, 0.1101, 0.8475], ["N", 0.0029, 0.9994, 0.6337], ["O", 0.1414, 0.6503, 0.9029], ["O", 0.8249, 0.4018, 0.839], ["O", 0.1432, 0.7975, 0.6327], ["O", 0.7404, 0.6754, 0.79], ["La", 0.1472, 0.1787, 0.6623], ["O", 0.9091, 0.6772, 0.7172], ["O", 0.345, 0.689, 0.9646], ["Lu", 0.315, 0.9679, 0.6586], ["O", 0.7934, 0.0696, 0.8138], ["N", 0.8331, 0.9645, 0.9013], ["O", 0.4565, 0.7616, 0.8854], ["N", 0.661, 0.3927, 0.7637], ["O", 0.8304, 0.6597, 0.9647], ["O", 0.4735, 0.6599, 0.7508], ["Lu", 0.7995, 0.7922, 0.9335], ["O", 0.644, 0.6095, 0.907], ["Lu", 0.5014, 0.5983, 0.8723], ["O", 0.0789, 0.2072, 0.7139], ["La", 0.8055, 0.0984, 0.8663], ["O", 0.1482, 0.8076, 0.9644], ["La", 0.3093, 0.8375, 0.8683], ["O", 0.4903, 0.5275, 0.9662], ["O", 0.3457, 0.2053, 0.9635], ["O", 0.3533, 0.4381, 0.9047], ["La", 0.6927, 0.1641, 0.6606], ["La", 0.098, 0.9232, 0.7348], ["O", 0.4958, 0.5235, 0.6304], ["Lu", 0.0037, 0.1457, 0.9325], ["N", 0.1859, 0.7595, 0.7545], ["La", 0.7274, 0.24, 0.9343], ["O", 0.2886, 0.7901, 0.8208], ["O", 0.1607, 0.359, 0.6305], ["N", 0.4592, 0.9625, 0.6958], ["N", 0.5257, 0.0898, 0.895], ["La", 0.8939, 0.8071, 0.6633], ["O", 0.8438, 0.1545, 0.9635], ["Lu", 0.5341, 0.3893, 0.6544], ["Lu", 0.5137, 0.4192, 0.9349], ["O", 0.9997, 0.9906, 0.9634], ["O", 0.1409, 0.9668, 0.686], ["N", 0.3209, 0.6642, 0.6328]]}, "definitions": "The barrier for holes is the channel's valence edge less the insulator's, and that for electrons is the insulator's conduction edge less the channel's. By our own rule, the glass's valence edge passes over one filled level for every 20 anions, which in oxides usually puts it 0.2 to 0.7 eV under the highest, and with nitrogen can put it further. Its conduction edge passes over up to as many empty levels that are spread over fewer than ten atoms.", "notes_on_the_results": {"caveats": ["Half or more of this design's stacks partly crystallised, so its mean barriers aren't those of a wholly amorphous insulator."]}, "run_times": ["r²SCAN and HSE06 on the channel's crystal (8 atoms): 8 s on 16 vCPUs (Intel Xeon).", "melt, quench and vibrations of the glass with PET-MAD, 6 runs (95 atoms): 1,279 to 1,989 s each on 4 vCPUs (AMD EPYC).", "r²SCAN relaxation of the glass in the DFT code, 6 runs (95 atoms): 435 to 1,860 s each on 16 vCPUs (Intel Xeon).", "levels of the glass in the DFT code, once with HSE06 and twice with dielectric-dependent PBE0, 6 runs (95 atoms): 845 to 1,136 s each on 16 vCPUs (Intel Xeon).", "melt and quench of the insulator on the channel with PET-MAD, 10 runs (264 atoms): 1,135 to 1,459 s each on 16 vCPUs (AMD EPYC).", "r²SCAN relaxation of the stack in the DFT code, 10 runs (360 atoms): 376 to 1,543 s each on 16 vCPUs (Intel Xeon)."]}